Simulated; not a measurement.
{"formula": "Ba2HfSe4", "space_group": "I4/mmm", "property": "dielectric response", "method": {"name": "r²SCAN perturbation theory for the field, and r²SCAN+rVV10 finite displacements for the vibrations, at 0 K", "program": "dft"}, "notes": ["In our tests on crystals that have gaps under 1.5 eV and no Pb or Bi, the electronic permittivity was up to 40% off.", "The indices and the reflectance, at normal incidence, hold well below the gap and above the vibrations, and the polarisability is by Clausius and Mossotti's relation. A single permittivity is a mean over directions, and the single index and the reflectance follow from the mean electronic permittivity. The principal indices are listed lowest first, and the birefringence is their spread.", "Tensors have x along a and y in the plane of a and b, and a Born tensor is that of the atom at its site's listed position, with a row for each direction of the field. An element's sites are numbered in the structure's order.", "The listed frequencies are harmonic, at Γ and transverse, with each degenerate set given once. Stability away from Γ wasn't calculated.", "The values leave out spin–orbit coupling."], "caution": "Some of these results are doubtful; see the notes after them.", "structure": {"cell": {"a": 5.135, "c": 16.347}, "sites": [["Ba", "4e", 0, 0, 0.3585], ["Hf", "2a", 0, 0, 0], ["Se", "4c", 0, 0.5, 0], ["Se", "4e", 0, 0, 0.1643]], "relaxed_in": "r²SCAN+rVV10", "starting_structure": "a calculated one from the Alexandria database"}, "values": {"static_permittivity": 34.8, "electronic_permittivity": 7.15, "ionic_permittivity": 27.7, "refractive_index": 2.67, "principal_refractive_indices": [2.558, 2.729, 2.729], "birefringence": 0.171, "reflectance_below_the_gap": 0.207, "electronic_polarisability_Å3_per_formula_unit": 34.6, "static_permittivity_tensor": [[43.4, 0, 0], [0, 43.4, 0], [0, 0, 17.6]], "electronic_permittivity_tensor": [[7.45, 0, 0], [0, 7.45, 0], [0, 0, 6.54]], "born_charges_e": [{"site": "Ba", "mean": 2.74, "tensor": [[2.59, 0, 0], [0, 2.59, 0], [0, 0, 3.03]]}, {"site": "Hf", "mean": 7.02, "tensor": [[7.92, 0, 0], [0, 7.92, 0], [0, 0, 5.22]]}, {"site": "Se1", "mean": -3.32, "tensor": [[-2.32, 0, 0], [0, -6.11, 0], [0, 0, -1.53]]}, {"site": "Se2", "mean": -2.93, "tensor": [[-2.34, 0, 0], [0, -2.34, 0], [0, 0, -4.12]]}], "infrared_active_frequencies_cm-1": [40, 59, 82, 95, 103, 170, 242], "permittivity_that_each_adds": [5.58, 10.2, 6.82, 0.5, 2.07, 1.12, 1.41], "other_optical_frequencies_cm-1": [53, 81, 87, 107, 193], "highest_polar_longitudinal_frequency_cm-1": 283}, "ground_state": {"method": "r²SCAN+rVV10", "program": "dft", "energy_above_hull_meV_per_atom": 40, "magnetic_order": "none"}, "notes_on_the_results": {"notes": ["The least direct gap is only 0.97 eV in r²SCAN+rVV10, whose gaps are usually too narrow, so the electronic permittivity and the figures that grow with it may be too large. In our tests r²SCAN's ε∞ was 7% above measurement in GaAs, but 29% in Cu₂O, whose band edge has d states.", "Of the 27.7 that the ions add to the mean permittivity, 10.2 comes from the vibration at 59 cm⁻¹ (kinetic energy 55% Hf and 40% Se), 6.82 from that at 82 cm⁻¹ (74% Se and 25% Ba) and 5.58 from that at 40 cm⁻¹ (58% Se and 34% Ba). The polar vibrations' mean frequency, weighted by what each adds and taken over inverse squares, is 59 cm⁻¹.", "The lowest optical vibration's kinetic energy is 58% Se and 34% Ba, and the highest one's 87% Se and 13% Hf.", "The structure's symmetry forbids piezoelectricity.", "The remaining notes are on the crystal's structure and ground state.", "At its size, the gap in r²SCAN+rVV10 is typically 20 to 40% too narrow, by our tests, and can be under half the real one."], "on_the_method": {"known_error": "In our tests against measurements, in r²SCAN, electronic permittivities over 5, in transition metals' compounds, were typically 16% too high (12 crystals), and static ones from 20 to 40 were 16% off (20, mostly measured at room temperature)."}}, "run_times": {"this_property": ["r²SCAN+rVV10 finite-difference Γ-point phonons with their ground state (7 atoms, 100 k-points): 18 s on 16 vCPUs (AMD EPYC).", "r²SCAN DFPT permittivity and Born charges with their ground state (7 atoms, 100 k-points, 600-point k-mesh for the density and further k-points of its own for the field's response): 49 s on 16 vCPUs (AMD EPYC).", "Together these used 18 vCPU-minutes."]}}